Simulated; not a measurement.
{"formula": "SrCuF4", "space_group": "Cmc2_1", "property": "altermagnetism and spin splitting", "method": {"name": "r²SCAN+U (U = 3 eV on Cu)", "program": "dft", "known_error": "Its classing of a given order agreed with a second analysis for all 137 antiferromagnets in our tests, so it is as sure as the calculated order and structure."}, "notes": ["The remaining notes are on the crystal's structure and ground state.", "In our tests on five chlorides and bromides, the gap in r²SCAN with a U was up to 1.5 eV too narrow. We have tested no fluoride, whose gap may be several eV too narrow.", "r²SCAN+U can choose the wrong magnetic order, or give one to a crystal that really has none."], "caution": "The crystal's structure or ground state is in some doubt; see the notes after the results.", "structure": {"cell": {"a": 3.951, "b": 14.292, "c": 5.778}, "sites": [["Sr", "4a", 0, 0.1589, 0], ["Cu", "4a", 0, 0.4159, 0.0569], ["F", "4a", 0, 0.0807, 0.5897], ["F", "4a", 0, 0.3037, 0.2369], ["F", "4a", 0, 0.3263, 0.7628], ["F", "4a", 0, 0.4642, 0.4306]], "relaxed_in": "r²SCAN+U (U = 3 eV on Cu)", "starting_structure": "a calculated one from the Open Quantum Materials Database"}, "values": {"is_altermagnet": false, "largest_spin_moment_within_a_sphere_μB": 0.8, "best_other_order_less_best_altermagnet_meV_per_magnetic_atom": -11}, "ground_state": {"method": "r²SCAN+U", "program": "dft", "energy_above_hull_meV_per_atom": 35, "magnetic_order": "antiferromagnetic"}, "notes_on_the_results": {"notes": ["In the calculated order, spins are parallel out to 3.76 Å, and opposed in all of the Cu–Cu pairs at 3.95 Å and in all at 5.45 Å. The real crystal's pattern can be another.", "It isn't an altermagnet, since a translation takes one spin's atoms to the other's, which makes the two spins' bands the same at every k-point. Of the orders that were searched, the best altermagnet lies 11 meV per Cu higher. That compares the best order of each sort on the structure and k-points of the search's rougher runs, and so leaves out what each gains by relaxing.", "The remaining notes are on the crystal's structure and ground state.", "The crystal's relaxation moved far from the starting structure.", "The crystal lies 35 meV per atom above another structure of this formula, a measured one (COD 1534089) in space group I4/mcm."]}}